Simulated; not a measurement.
{"step": "N–H → bare N + H on a nearby anion", "site": "a dangling bond on N, backed by two Al and one Ga", "place": "0.8 Å into the Al₀.₂₅Ga₀.₇₅N from interface 2, the N face, (000-1), of Al₀.₂₅Ga₀.₇₅N under Si₃N₄", "stack": "Si₃N₄ on the polar faces of Al₀.₂₅Ga₀.₇₅N", "series": ["the step X–H → bare X + H on a nearby anion (X is the site's own atom), at the dangling bonds in a stack of Si₃N₄ on the polar faces of Al₀.₂₅Ga₀.₇₅N", "X–H → bare X + H on a nearby anion (X is the site's own atom), at the dangling bond that H162 leaves in a stack of Si₃N₄ on the polar faces of Al₀.₂₅Ga₀.₇₅N, and in stacks of the same bonding, by the channel's share of Al"], "model": "The clean cell has 292 atoms and is 11.5 × 11.5 Å in the plane. It repeats 12 Å of Al₀.₂₅Ga₀.₇₅N and 11 Å of amorphous Si₃N₄, with no vacuum. In the plane the Al₀.₂₅Ga₀.₇₅N has r²SCAN's lattice constant of GaN (a = 3.184 Å). About a quarter of each plane's cations are Al, at random, but its band edges are an ordered alloy's. The film is one small network of about 3.0 g/cm³, which stands in for the glass. 10% of its atoms are H, which its band edges and permittivity leave out. Interface 1 has ten Ga–N and three Al–N bonds to the film. Interface 2 has seven N–Si bonds to the film, with three threefold N atoms left unbonded to it. Both faces' bonding was chosen by counting electrons, to fill every bond and to offset the crystal's polarisation. In r²SCAN the highest filled level, which lies mostly on N in the film, is 0.5 eV over the channel's valence edge. The cell has one twofold N atom, five fourfold N atoms and one fivefold Si atom. The cell has the bonds of a model of Si₃N₄ on the polar faces of GaN. That is one of 48 networks that were annealed by switching bonds under a model of springs, with 21 H atoms on chosen sorts of site. The learned potential PET-MAD relaxed the lowest, and r²SCAN chose among eight for a low energy, a clean gap, a small field in the channel and a usual density. The cell was aged until 47 anneals and pushes with PET-MAD proposed nothing that r²SCAN put 0.01 eV lower. r²SCAN then relaxed its atoms and its period. A real interface has many local structures, and this is only one.", "method": "Plane-wave PAW DFT in our DFT code, with waves that fade out about a cutoff of 510 eV and end at 561, the one k-point (¼, ¼, ¼) and 0.01 eV of Gaussian smearing. A model of springs sketched routes for this step, with its possible partners and the sides from which they meet. A learned potential followed those, and proposed 2 routes. The meta-GGA r²SCAN took a single point at each one's top, and relaxed the ends of the lowest 1, with all atoms free in a fixed lattice. It ran a climbing-image nudged elastic band of five inner images on 1 of them. The screened hybrid HSE06 then relaxed that route's ends and band again. The values in the double range-separated hybrid HISS are single points on HSE06's structures. The values in the GGA RPBE are single points on r²SCAN's structures. The periodic images of each stage's fitted dipole are removed by this study's own model of layered dielectrics. Every functional's start, top and end were solved with a search for lower electronic states. This is one step at one site of one model, and another mechanism can be lower. The energies have no vibrations, tunnelling or temperature.", "known_errors": "Against 10 measured activation energies of H₂'s reaction with dangling bonds and of the H's loss, with zero-point terms, HSE06 was 0.35 eV off on average (16% of their size). That missed our marks, but beat predicting no change between like cases. The others' mean misses were: HISS 0.36 eV (17%), r²SCAN 0.39 eV (18%). At the Si and Ge of a channel, its barriers counted from H₂ in the gas were on average 0.33 eV too low (21%), and its energies to free an H atom 0.48 eV too high (18%). Some of the measured barriers count from H₂ dissolved in the oxide, which could move that first error by 0.1 eV (6%) either way. Those are all in Si, SiGe, SiC or SiO₂, and no other material's, passivant's or step's energy was checked. In 162 cases drawn at random, a wider search from another seed found a top over 0.1 eV lower in r²SCAN for 11, by up to 1.05 eV (65% of its barrier). In 124 cases, VASP's r²SCAN barrier on the same structures differed by 0.01 eV on average (0.9%).", "conventions": "The reaction energy is the end's less the start's. Each is this route's own local minimum, with the reactants or the products side by side, and their lowest form can lie well under it. Atoms keep their numbers in the clean stack, but for added ones and the site's own H, which follow those, and z runs across the layers. Each near atom is given in one periodic image, so a bond may cross the cell's edge. An IAO charge is an atom's charge in our DFT code's intrinsic atomic orbitals.", "bonds_in_HSE06": {"broken": ["N15–H293"], "formed": ["N173–H293"]}, "barrier_eV": {"HSE06": 0.88, "HISS": 1.07, "r²SCAN": 0.81, "RPBE": 0.63}, "reverse_barrier_eV": {"HSE06": 0.81, "HISS": 1.0, "r²SCAN": 0.75, "RPBE": 0.55}, "reaction_energy_eV": {"HSE06": 0.07, "HISS": 0.08, "r²SCAN": 0.06, "RPBE": 0.08}, "agreement_of_the_functionals": {"spread_of_the_barrier": "0.44 eV, or 50% of HSE06's barrier", "all_give_the_reaction_energy_one_sign": true}, "paths": {"HSE06": {"distance_along_it_angstrom": [0.0, 0.43, 0.9, 1.36, 1.7, 2.09, 2.42], "uncorrected_energy_eV": [0.0, 0.04, 0.3, 0.88, 0.4, 0.11, 0.09], "lengths_angstrom": {"N15–H293": [1.02, 1.03, 1.06, 1.38, 1.79, 2.14, 2.21], "N173–H293": [2.56, 2.36, 1.96, 1.41, 1.1, 1.03, 1.03]}}, "r²SCAN": {"distance_along_it_angstrom": [0.0, 0.44, 0.83, 1.31, 1.63, 1.98, 2.32], "uncorrected_energy_eV": [0.0, 0.05, 0.26, 0.81, 0.38, 0.11, 0.07], "lengths_angstrom": {"N15–H293": [1.03, 1.03, 1.06, 1.39, 1.77, 2.1, 2.2], "N173–H293": [2.54, 2.31, 1.97, 1.42, 1.11, 1.04, 1.03]}}}, "hydrogen's_vibrations_in_r²SCAN": {"moving_atoms_with_all_others_held": ["H293"], "harmonic_modes_per_cm": {"start": [817, 1001, 3257], "top": ["1520i", 1265, 1424], "end": [729, 1268, 3099]}, "zero_point_energy_to_add_eV": {"barrier": {"H": -0.148, "D": -0.105}, "reverse_barrier": {"H": -0.149, "D": -0.105}, "reaction_energy": {"H": 0.001, "D": 0.001}}}, "rates": {"about": "Estimates as (kT/h) exp(−barrier/kT), with any zero-point term above, and with no entropy or tunnelling. They are for atoms that already lie as at that end, so the supply of a reactant isn't in them. A barrier under 0.15 eV has none, nor has a path with no top between its ends, or an end that is held or that lies over a dip. The isotope ratio is from the harmonic partition functions of the modes above. An error of 0.1 eV is a factor of 18 at 125 °C, and of 6 at 400 °C.", "forward at 125 °C": {"log10_per_second": {"HSE06": 3.7, "HISS": 1.2, "r²SCAN": 4.5, "RPBE": 6.8}, "spread_in_decades": 5.6, "rate_over_that_with_D_for_every_moving_H": 3.8}, "forward at 400 °C": {"log10_per_second": {"HSE06": 7.7, "HISS": 6.2, "r²SCAN": 8.2, "RPBE": 9.5}, "spread_in_decades": 3.3, "rate_over_that_with_D_for_every_moving_H": 2.4}, "reverse at 125 °C": {"log10_per_second": {"HSE06": 4.6, "HISS": 2.1, "r²SCAN": 5.3, "RPBE": 7.8}, "spread_in_decades": 5.7, "rate_over_that_with_D_for_every_moving_H": 3.8}, "reverse at 400 °C": {"log10_per_second": {"HSE06": 8.2, "HISS": 6.8, "r²SCAN": 8.6, "RPBE": 10.1}, "spread_in_decades": 3.3, "rate_over_that_with_D_for_every_moving_H": 2.3}}, "electrons_in_HSE06": {"gap of Al₀.₂₅Ga₀.₇₅N, eV": 3.72, "start": {"iao_charges": {"H293": 0.31, "N15": -0.94, "N173": -1.19}, "localised orbitals over the valence edge of Al₀.₂₅Ga₀.₇₅N": [{"eV": 0.06, "spin": "both", "filling": 1.0, "largest_shares": {"N173": 0.22, "N263": 0.1, "N268": 0.04}}]}, "top": {"iao_charges": {"H293": 0.29, "N15": -0.99, "N173": -1.08}}, "end": {"iao_charges": {"H293": 0.3, "N15": -1.07, "N173": -1.02}, "localised orbitals over the valence edge of Al₀.₂₅Ga₀.₇₅N": [{"eV": 0.28, "spin": "both", "filling": 1.0, "largest_shares": {"N15": 0.47}}]}}, "ends_in_HSE06": {"start": [{"atom": "H293", "bonds_angstrom": {"N15": 1.023}}, {"atom": "N15", "bonds_angstrom": {"H293": 1.023, "Al30": 1.903, "Al22": 1.921, "Ga29": 1.939}, "bond_angles_degrees": [103.5, 103.7, 110.9, 111.5, 111.7, 114.8]}, {"atom": "N173", "bonds_angstrom": {"Si230": 1.687, "Si204": 1.693}, "bond_angles_degrees": [133.2]}], "end": [{"atom": "H293", "bonds_angstrom": {"N173": 1.029}}, {"atom": "N15", "bonds_angstrom": {"Al30": 1.821, "Al22": 1.851, "Ga29": 1.861}, "bond_angles_degrees": [110.9, 111.3, 115.6]}, {"atom": "N173", "bonds_angstrom": {"H293": 1.029, "Si204": 1.776, "Si230": 1.781}, "bond_angles_degrees": [109.4, 112.5, 134.8]}]}, "near_atoms_in_HSE06_angstrom": {"start": {"H293": [0.84, 0.27, 0.34], "N15": [0.89, 0.29, 1.36], "N173": [-1.18, -0.45, -1.07], "Al30": [-0.42, 1.57, 1.86], "Ga29": [0.46, -1.54, 1.87], "H174": [-1.42, -1.86, 0.45], "Si230": [-0.69, -1.81, -1.93], "Si204": [-2.12, 0.9, -1.48], "H161": [-2.38, 0.92, 0.56], "N13": [-1.37, -2.02, 1.45], "N14": [-2.2, 1.02, 1.54], "H176": [2.25, -0.97, -1.9], "Al22": [2.64, 0.79, 1.96], "N183": [-1.44, 2.56, -1.23], "H172": [1.72, 1.51, -2.3], "N246": [0.17, -3.16, -1.04], "N260": [0.52, -1.41, -3.08], "N263": [-3.85, 0.96, -0.99], "N45": [-0.45, 1.54, 3.77], "N237": [-2.74, 0.57, -3.08], "N1": [3.0, 2.49, 1.49], "N252": [-1.88, -2.32, -3.15], "Ga60": [0.87, 0.25, 4.47]}, "top, those over 0.1 Å from the start": {"H293": [0.0, 0.0, 0.0], "N15": [0.73, 0.23, 1.15], "N173": [-0.95, -0.31, -1.0], "H174": [-1.48, -1.97, 0.45], "Si230": [-0.59, -1.77, -1.9], "H161": [-2.55, 0.91, 0.55], "Al22": [2.5, 0.75, 1.81], "N252": [-1.83, -2.27, -3.06]}, "end, those over 0.1 Å from the start": {"H293": [-0.43, -0.15, -0.39], "H174": [-1.45, -2.0, 0.45], "Si204": [-2.16, 1.02, -1.51], "Al22": [2.56, 0.77, 1.9]}}, "in_a_second_code_eV": {"about": "r²SCAN single points on the same structures, over the start and uncorrected.", "VASP 6.6.1": {"top": 0.81, "end": 0.07}, "our DFT code": {"top": 0.81, "end": 0.07}}, "run_times": ["r²SCAN relaxation in our DFT code (292 atoms): 58 s on 16 vCPUs (AMD EPYC).", "r²SCAN single point with a search for lower states in our DFT code, 4 runs (292 atoms): 137 to 207 s each on 16 vCPUs (AMD EPYC, Intel Xeon).", "searches for saddles and their ends with a learned potential, and not DFT (292 atoms): 12 s on one shared H100.", "r²SCAN single point in our DFT code, 2 runs (292 atoms): 81 to 128 s each on 16 vCPUs (Intel Xeon).", "r²SCAN relaxation of a reaction's end in our DFT code, 2 runs (292 atoms): 96 to 188 s each on 16 vCPUs (AMD EPYC 9755, Intel Xeon).", "r²SCAN elastic band in our DFT code (292 atoms): 733 s on 16 vCPUs (AMD EPYC).", "HSE06 relaxation in our DFT code (292 atoms): 342 s on 16 vCPUs (AMD EPYC).", "HSE06 single point with a search for lower states in our DFT code (292 atoms): 37 s on one H200.", "HSE06 relaxation of a reaction's end in our DFT code, 2 runs (292 atoms): 467 to 930 s each on 16 vCPUs (Intel Xeon).", "HSE06 elastic band in our DFT code (292 atoms): 2,389 s on 32 vCPUs (Intel Xeon).", "HSE06 single point with a search for lower states in our DFT code, 3 runs (292 atoms): 840 to 1,104 s each on 32 vCPUs (AMD EPYC).", "HISS single point with a search for lower states in our DFT code, 3 runs (292 atoms): 566 to 1,138 s each on 32 vCPUs (AMD EPYC, Intel Xeon).", "HISS single point with a search for lower states in our DFT code (292 atoms): 59 s on one H200.", "RPBE single point with a search for lower states in our DFT code, 4 runs (292 atoms): 109 to 509 s each on 16 vCPUs (AMD EPYC, Intel Xeon).", "r²SCAN displacements of hydrogen in our DFT code, 3 runs (292 atoms): 245 to 420 s each on 16 vCPUs (Intel Xeon)."]}